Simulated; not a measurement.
{"formula": "Au6ZnAl", "space_group": "P-6m2", "property": "plasma frequency and Fermi velocity", "method": {"name": "r²SCAN", "program": "The DFT code and BoltzTraP2 26.3.1", "known_error": "In our tests on 28 metals, its plasma frequencies missed the measured ones by 13% in the median and were mostly too high, most of all in the magnets Fe and FeSn, at 1.7 and 2.6 times the measured."}, "notes": ["BoltzTraP2 interpolated the bands from 840 irreducible k-points. The sums over the Fermi surface are at 300 K, without spin–orbit coupling. The plasma frequency is Drude's, unscreened. All electrons are taken to have one mean free path λ, which isn't calculated. Correlations that make electrons heavier are left out."], "structure": {"cell": {"a": 5.73, "c": 4.692}, "sites": [["Au", "3j", 0.4967, 0.5033, 0], ["Au", "3k", 0.836, 0.164, 0.5], ["Zn", "1a", 0, 0, 0], ["Al", "1d", "1/3", "2/3", 0.5]], "relaxed_in": "r²SCAN", "starting_structure": "a calculated one from the Open Quantum Materials Database"}, "values": {"plasma_frequency_eV": 7.36, "rms_fermi_velocity_1e5_m_per_s": 11.3, "resistivity_times_mean_free_path_1e-16_ohm_m2": 10.7, "lowest_plasma_frequency_eV": 6.69, "highest_plasma_frequency_eV": 8.55, "resistivity_times_mean_free_path_along_best_axis_1e-16_ohm_m2": 8.32, "resistivity_times_mean_free_path_along_worst_axis_1e-16_ohm_m2": 12.5}, "ground_state": {"method": "r²SCAN", "program": "dft", "energy_above_hull_meV_per_atom": 40, "magnetic_order": "none"}, "notes_on_the_results": {"notes": ["The plasma frequency is 6.69 eV in the ab plane and 8.55 along c, with a root mean square of 7.36. On their own k-mesh, these sums have 0.27 states per eV and atom at the Fermi level.", "The resistivity times λ is 12.5 × 10⁻¹⁶ Ω m² in the ab plane and 8.32 along c, with a harmonic mean of 10.7."]}, "run_times": {"this_property": ["r²SCAN single point with band energies, 2 runs (8 atoms, 441 k-points): 18 s (bands at 60 k-points) and 31 s (bands at 152 k-points) on 4 vCPUs (AMD EPYC).", "r²SCAN single point with band energies, 5 runs (8 atoms, 441 k-points): from 10 s (bands at 330 k-points) to 26 s (bands at 840 k-points) on 16 vCPUs, summing to 96 s.", "BoltzTraP2, band interpolation and Boltzmann transport, 4 runs (8 atoms, 5 bands): from 10 s (330 irreducible k-points) to 14 s (840 irreducible k-points) on 4 vCPUs (AMD EPYC), summing to 49 s.", "Together these used 32 vCPU-minutes."]}}